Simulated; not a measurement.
{"formula": "BS2", "space_group": "P2_1/c", "property": "electronic permittivity and Born charges", "method": {"name": "HSE06 perturbation theory, with the ions held, on the structure from r²SCAN+rVV10", "program": "dft", "known_error": "In our tests of HSE06 on 19 crystals without moments, the electronic permittivity was typically 2% from the measured one, and at worst 35% too low."}, "notes": ["Those differ slightly, which adds to the error of any difference between the runs, and can by itself fail a check.", "The indices and the reflectance, at normal incidence, hold well below the gap and above the vibrations, and the polarisability is by Clausius and Mossotti's relation. A single permittivity is a mean over directions, and the single index and the reflectance follow from the mean electronic permittivity. The principal indices are listed lowest first, and the birefringence is their spread.", "Tensors have x along a and y in the plane of a and b, and a Born tensor is that of the atom at its site's listed position, with a row for each direction of the field. An element's sites are numbered in the structure's order.", "The structure's stability wasn't tested in HSE06.", "The remaining notes are on the crystal's structure and ground state.", "The gap in r²SCAN+rVV10 is typically 20 to 30% too narrow, by our tests."], "caution": "Some of these results are doubtful; see the notes after them.", "structure": {"cell": {"a": 6.806, "b": 10.544, "c": 7.683, "beta": 117.68}, "sites": [["B", "4e", 0.02, 0.1344, 0.2516], ["B", "4e", 0.1728, 0.6334, 0.7655], ["S", "4e", 0.0832, 0.1977, 0.759], ["S", "4e", 0.2451, 0.5857, 0.2753], ["S", "4e", 0.245, 0.0329, 0.2728], ["S", "4e", 0.3886, 0.7393, 0.7845]], "relaxed_in": "r²SCAN+rVV10", "starting_structure": "a calculated one from the Materials Cloud three-dimensional crystals database, as copied in the data set Massive Atomic Diversity"}, "values": {"electronic_permittivity": 4.1, "refractive_index": 2.03, "principal_refractive_indices": [1.68, 2.002, 2.341], "birefringence": 0.661, "reflectance_below_the_gap": 0.115, "electronic_polarisability_Å3_per_formula_unit": 7.41, "electronic_permittivity_tensor": [[4.0, 0, 0.08], [0, 5.48, 0], [0.08, 0, 2.83]], "born_charges_e": [{"site": "B1", "mean": 1.22, "tensor": [[1.42, -0.42, 0.06], [-1.31, 2.04, -0.18], [0.06, -0.07, 0.2]]}, {"site": "B2", "mean": 1.21, "tensor": [[0.9, 0.05, -0.07], [-0.32, 2.54, -0.02], [0.01, 0.01, 0.19]]}, {"site": "S1", "mean": -0.8, "tensor": [[-0.58, -0.37, 0.02], [-0.66, -1.7, -0.06], [-0.01, -0.04, -0.11]]}, {"site": "S2", "mean": -0.23, "tensor": [[-0.74, 0.33, -0.06], [-0.25, 0.17, -0.03], [-0.03, 0.01, -0.11]]}, {"site": "S3", "mean": -1.02, "tensor": [[-0.62, 0.47, 0.01], [0.73, -2.28, 0.09], [-0.02, 0.06, -0.16]]}, {"site": "S4", "mean": -0.38, "tensor": [[-0.37, -0.17, 0.05], [-0.6, -0.77, -0.1], [-0.02, -0.03, 0]]}]}, "ground_state": {"method": "r²SCAN+rVV10", "program": "dft", "energy_above_hull_meV_per_atom": 0, "magnetic_order": "none"}, "notes_on_the_results": {"notes": ["The field's k-mesh was a little too coarse. So HSE06's response is corrected by two thirds of the change that r²SCAN shows from that mesh to a converged one, since HSE06's electronic permittivity changed by about that share in our tests. Uncorrected, the mean electronic permittivity is 4.07."]}, "run_times": {"this_property": ["HSE06 single point (24 atoms, 12 k-points): 21 s on 16 vCPUs (AMD EPYC).", "HSE06 DFPT permittivity and Born charges with their ground state (24 atoms, 12 k-points): 9.4 min on 32 vCPUs (AMD EPYC).", "r²SCAN DFPT permittivity and Born charges with their ground state (24 atoms, 12 k-points): 49 s on 16 vCPUs (AMD EPYC).", "r²SCAN DFPT permittivity and Born charges with their ground state (24 atoms, 32 k-points, 32-point k-mesh for the density and further k-points of its own for the field's response): 18 s on 16 vCPUs (AMD EPYC).", "Together these used 5.4 vCPU-hours."]}}